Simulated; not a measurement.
{"material": "amorphous Mg₀.₇Zr₀.₃O₁.₃ on GaN", "family": "amorphous insulators on GaN and silicon carbide", "design": {"channel": "GaN", "host": "Mg", "guest": "Zr", "share": 0.3, "nitrogen": 0}, "what": "one cell of amorphous Mg₀.₇Zr₀.₃O₁.₃", "formula": "Mg35Zr15O65", "method": "Quenched from the melt with the learned potential PET-MAD, which also gave the vibrations, and relaxed with its cell in r²SCAN (our DFT code). The gap with vibrations is from one snapshot, so its difference from the gap at rest is noisy. A gap is at Γ. It passes over one filled level for every 20 anions, and up to as many empty ones that are spread over fewer than ten atoms. The optical permittivity is from r²SCAN in VASP.", "check_against_measurements": {"summary": "Barriers for holes were compared with 18 photoemission values from three groups, mostly of simple oxides on GaN. A change of insulator within one group's values was 0.63 eV off, against 1.03 eV for predicting no change, but among the metal oxides alone it was hardly better than predicting no change. Barriers for electrons failed the same check (1.6 eV off, no better than no change), and oxynitrides, the interface's own dipole and the other properties are unchecked.", "properties": {"barrier for holes": {"bar": "missed, with an error in a change of 0.63 eV, where 0.5 was allowed and predicting no change gives 1.03", "least_change_taken_as_resolved": "0.65 eV"}}, "failed": {"barrier for electrons": "an error in a change of 1.63 eV, against a bar of 0.50 and 1.60 for predicting no change"}}, "known_limit": "Against 12 measured cases on GaN and SiC, ten of this method's conduction edges were within about 0.8 eV, as often high as low. MgO's was about 3 eV too low, and that of an oxide of Al and Ti 1.5 eV too high. So a change in the barrier for electrons between insulators was no better than predicting none.", "caveats": ["By our own rule, a cell is partly crystallised if its cations' strongest Bragg peak is over half a perfect crystal's. Glassy ones have 0.15 to 0.4 of it, and some lie between.", "The hybrid's gaps of these glasses can miss those of real films by about 2 eV either way. Silica's is 9.9 eV against a measured 8.9 (Afanas'ev and Stesmans, 2000), and MgO's barriers on GaN are 2.3 eV for holes and 0.1 for electrons, against a measured 1.2 and 2.8 (Supardan and colleagues, 2019)."], "quench_ps": 14.7, "partly_crystallised": true, "density_g_cm3": 3.942, "optical_permittivity_zz": 3.451, "gap_ev": {"r2scan": 3.96, "hse06": 4.946, "dielectric_dependent_pbe0": 6.054, "dielectric_dependent_pbe0_with_vibrations": 5.592}, "cations": {"Mg": {"anions_around": 4.743, "median_bond_angstrom": 2.02}, "Zr": {"anions_around": 6.2, "median_bond_angstrom": 2.135}}, "largest_force_left_ev_angstrom": 0.019, "structure_from_learned_potential": {"lattice_angstrom": [[11.17, 0.0, 0.0], [0.0, 11.17, 0.0], [0.0, 0.0, 11.17]], "sites_fractional": [["O", 0.7091, 0.9129, 0.3235], ["Mg", 0.8808, 0.2259, 0.2055], ["Zr", 0.1922, 0.61, 0.4105], ["O", 0.4291, 0.2394, 0.7268], ["Zr", 0.9623, 0.8032, 0.781], ["O", 0.2827, 0.8109, 0.7445], ["Zr", 0.2657, 0.8128, 0.9366], ["Mg", 0.8986, 0.3019, 0.4385], ["O", 0.147, 0.6906, 0.5728], ["O", 0.5297, 0.4083, 0.8831], ["O", 0.9849, 0.8801, 0.3655], ["O", 0.6269, 0.1109, 0.6985], ["O", 0.6531, 0.9442, 0.9324], ["O", 0.3399, 0.5292, 0.7703], ["O", 0.739, 0.1165, 0.1675], ["Mg", 0.6634, 0.3583, 0.3265], ["Zr", 0.6028, 0.2521, 0.8184], ["O", 0.2785, 0.2236, 0.2712], ["O", 0.7491, 0.3191, 0.7392], ["Zr", 0.5521, 0.5491, 0.1162], ["Mg", 0.2981, 0.0916, 0.1567], ["Mg", 0.8077, 0.039, 0.9913], ["Mg", 0.0703, 0.013, 0.0487], ["Zr", 0.3536, 0.3891, 0.638], ["Mg", 0.7229, 0.7026, 0.6264], ["O", 0.8689, 0.4409, 0.9864], ["Mg", 0.8619, 0.9784, 0.2647], ["Mg", 0.9594, 0.7231, 0.2751], ["Mg", 0.998, 0.0759, 0.7723], ["Zr", 0.3162, 0.1288, 0.8308], ["O", 0.8459, 0.7401, 0.9155], ["O", 0.0795, 0.2591, 0.4511], ["O", 0.875, 0.9586, 0.819], ["O", 0.335, 0.5403, 0.5058], ["O", 0.6416, 0.5933, 0.9651], ["Mg", 0.6291, 0.2475, 0.0897], ["O", 0.0888, 0.8648, 0.9242], ["O", 0.6398, 0.8568, 0.6543], ["O", 0.4743, 0.6939, 0.6392], ["Mg", 0.2348, 0.1734, 0.4364], ["O", 0.9075, 0.1286, 0.3498], ["Mg", 0.7257, 0.4375, 0.6088], ["O", 0.8164, 0.0128, 0.5495], ["O", 0.1697, 0.4376, 0.6473], ["Mg", 0.4125, 0.3231, 0.327], ["O", 0.5497, 0.233, 0.2575], ["O", 0.2165, 0.126, 0.997], ["O", 0.1708, 0.0954, 0.7444], ["Mg", 0.8126, 0.5687, 0.8846], ["Mg", 0.7159, 0.9728, 0.7616], ["Mg", 0.8594, 0.3038, 0.8807], ["Mg", 0.4805, 0.1356, 0.5843], ["O", 0.0275, 0.3451, 0.8194], ["O", 0.2586, 0.3108, 0.8656], ["O", 0.6632, 0.4132, 0.1455], ["Mg", 0.0023, 0.5788, 0.6135], ["O", 0.1751, 0.0123, 0.4677], ["Mg", 0.6484, 0.7712, 0.976], ["Mg", 0.2965, 0.6597, 0.6558], ["O", 0.2085, 0.6435, 0.9274], ["O", 0.7216, 0.299, 0.4844], ["Zr", 0.5915, 0.0584, 0.2792], ["Zr", 0.2109, 0.5902, 0.1099], ["O", 0.9142, 0.9379, 0.1036], ["O", 0.892, 0.7285, 0.6277], ["Mg", 0.8295, 0.4871, 0.1452], ["Mg", 0.2141, 0.9536, 0.6385], ["O", 0.321, 0.7426, 0.0939], ["O", 0.526, 0.457, 0.628], ["O", 0.0397, 0.2534, 0.1479], ["O", 0.9669, 0.1429, 0.9402], ["O", 0.4786, 0.191, 0.9786], ["Zr", 0.4668, 0.8578, 0.7324], ["O", 0.254, 0.7508, 0.3301], ["Mg", 0.9652, 0.7859, 0.0358], ["O", 0.0372, 0.9201, 0.6432], ["Mg", 0.3889, 0.3562, 0.9717], ["O", 0.6998, 0.5901, 0.4887], ["O", 0.8082, 0.6383, 0.2485], ["Zr", 0.5151, 0.5917, 0.4705], ["O", 0.3883, 0.4891, 0.0865], ["O", 0.9451, 0.1777, 0.6334], ["O", 0.1851, 0.9645, 0.1694], ["Zr", 0.1525, 0.4932, 0.8322], ["O", 0.0046, 0.6288, 0.4136], ["Mg", 0.1303, 0.3215, 0.2782], ["O", 0.8524, 0.3859, 0.2914], ["O", 0.0168, 0.6077, 0.7884], ["Mg", 0.0084, 0.7926, 0.5165], ["O", 0.5164, 0.7396, 0.3743], ["Mg", 0.1607, 0.9049, 0.3235], ["O", 0.5732, 0.7309, 0.1435], ["O", 0.9109, 0.4419, 0.5543], ["O", 0.5472, 0.0497, 0.448], ["O", 0.4903, 0.7425, 0.8723], ["O", 0.5176, 0.4735, 0.3303], ["Mg", 0.0368, 0.3258, 0.6334], ["Mg", 0.7638, 0.1804, 0.6082], ["Mg", 0.5116, 0.0135, 0.0033], ["Mg", 0.8514, 0.5391, 0.4013], ["O", 0.3851, 0.0097, 0.665], ["Mg", 0.4169, 0.8007, 0.2302], ["O", 0.706, 0.5744, 0.7394], ["O", 0.1484, 0.4448, 0.0168], ["Zr", 0.9846, 0.0598, 0.4972], ["O", 0.3718, 0.2669, 0.4981], ["O", 0.7217, 0.2014, 0.9439], ["Zr", 0.5332, 0.5702, 0.7993], ["Zr", 0.0993, 0.2685, 0.9782], ["Mg", 0.6718, 0.9391, 0.499], ["O", 0.4598, 0.9875, 0.1757], ["O", 0.3821, 0.9608, 0.8996], ["Mg", 0.6735, 0.7462, 0.2863], ["O", 0.0561, 0.6809, 0.1391], ["O", 0.1911, 0.4893, 0.2729]]}, "structure_after_r2scan": {"lattice_angstrom": [[11.108, 0.43, 0.043], [0.43, 11.134, 0.273], [0.043, 0.273, 11.123]], "sites_fractional": [["O", 0.7132, 0.9232, 0.3133], ["Mg", 0.8773, 0.2457, 0.2036], ["Zr", 0.1787, 0.6116, 0.4189], ["O", 0.42, 0.2418, 0.7324], ["Zr", 0.9731, 0.7892, 0.7892], ["O", 0.2872, 0.8111, 0.7416], ["Zr", 0.2791, 0.7865, 0.9284], ["Mg", 0.897, 0.3134, 0.4357], ["O", 0.1327, 0.6803, 0.5914], ["O", 0.5438, 0.3956, 0.9107], ["O", 0.9897, 0.9, 0.3811], ["O", 0.6274, 0.1106, 0.6879], ["O", 0.6137, 0.8999, 0.8615], ["O", 0.3374, 0.5134, 0.7709], ["O", 0.7664, 0.1185, 0.1681], ["Mg", 0.6514, 0.3792, 0.3269], ["Zr", 0.5959, 0.2333, 0.8157], ["O", 0.288, 0.2253, 0.2636], ["O", 0.742, 0.3087, 0.7396], ["Zr", 0.5178, 0.612, 0.0702], ["Mg", 0.3104, 0.0912, 0.1562], ["Mg", 0.8325, 0.0477, 0.0084], ["Mg", 0.096, 0.9903, 0.0623], ["Zr", 0.3566, 0.391, 0.6213], ["Mg", 0.7151, 0.6996, 0.6162], ["O", 0.8243, 0.4006, 0.0094], ["Mg", 0.866, 0.9979, 0.272], ["Mg", 0.9531, 0.7551, 0.2791], ["Mg", 0.0012, 0.0574, 0.782], ["Zr", 0.3189, 0.1219, 0.8381], ["O", 0.8682, 0.7169, 0.9371], ["O", 0.0792, 0.2566, 0.4508], ["O", 0.8692, 0.9429, 0.8354], ["O", 0.3319, 0.5588, 0.5167], ["O", 0.6529, 0.6004, 0.9422], ["Mg", 0.6569, 0.339, 0.0561], ["O", 0.0978, 0.8579, 0.9309], ["O", 0.6309, 0.86, 0.6246], ["O", 0.4858, 0.6878, 0.6456], ["Mg", 0.2448, 0.1739, 0.434], ["O", 0.9034, 0.1446, 0.3599], ["Mg", 0.7265, 0.4348, 0.6043], ["O", 0.819, 0.0109, 0.5586], ["O", 0.1681, 0.4247, 0.6506], ["Mg", 0.4004, 0.3602, 0.2693], ["O", 0.5656, 0.2697, 0.2131], ["O", 0.2141, 0.1105, 0.0046], ["O", 0.169, 0.0997, 0.7508], ["Mg", 0.8308, 0.5482, 0.8753], ["Mg", 0.73, 0.9597, 0.7256], ["Mg", 0.853, 0.2816, 0.8766], ["Mg", 0.4808, 0.1356, 0.5806], ["O", 0.0162, 0.3463, 0.829], ["O", 0.2516, 0.3073, 0.892], ["O", 0.6318, 0.4943, 0.1605], ["Mg", 0.9903, 0.5746, 0.6183], ["O", 0.1812, 0.0174, 0.4772], ["Mg", 0.6969, 0.7665, 0.9553], ["Mg", 0.2987, 0.6618, 0.6596], ["O", 0.1975, 0.6286, 0.9311], ["O", 0.7241, 0.3091, 0.4801], ["Zr", 0.599, 0.0902, 0.2563], ["Zr", 0.2086, 0.5637, 0.1144], ["O", 0.9378, 0.9238, 0.1248], ["O", 0.8797, 0.7415, 0.6444], ["Mg", 0.805, 0.5186, 0.1441], ["Mg", 0.2189, 0.9596, 0.6489], ["O", 0.3384, 0.7088, 0.1003], ["O", 0.5328, 0.446, 0.6361], ["O", 0.043, 0.2381, 0.159], ["O", 0.9696, 0.1334, 0.9438], ["O", 0.4669, 0.1586, 0.9545], ["Zr", 0.4803, 0.8544, 0.7408], ["O", 0.2472, 0.7543, 0.3573], ["Mg", 0.9839, 0.7746, 0.0458], ["O", 0.0424, 0.9172, 0.658], ["Mg", 0.3962, 0.3372, 0.9822], ["O", 0.6933, 0.5953, 0.4797], ["O", 0.8139, 0.6668, 0.2387], ["Zr", 0.509, 0.6019, 0.4597], ["O", 0.3815, 0.4643, 0.1031], ["O", 0.9432, 0.1745, 0.6419], ["O", 0.2262, 0.9459, 0.1889], ["Zr", 0.1576, 0.4792, 0.8347], ["O", 0.9906, 0.6475, 0.4237], ["Mg", 0.1284, 0.3196, 0.2784], ["O", 0.845, 0.4049, 0.2849], ["O", 0.0021, 0.5893, 0.7946], ["Mg", 0.998, 0.8002, 0.5304], ["O", 0.5046, 0.732, 0.3305], ["Mg", 0.1615, 0.9127, 0.3439], ["O", 0.5861, 0.7773, 0.0943], ["O", 0.9107, 0.4439, 0.5516], ["O", 0.5568, 0.0823, 0.4285], ["O", 0.4499, 0.6936, 0.8855], ["O", 0.4958, 0.4602, 0.3691], ["Mg", 0.039, 0.316, 0.6391], ["Mg", 0.7619, 0.1843, 0.6047], ["Mg", 0.5159, 0.9733, 0.0005], ["Mg", 0.8479, 0.5554, 0.3915], ["O", 0.394, 0.008, 0.6716], ["Mg", 0.3694, 0.8191, 0.2318], ["O", 0.7172, 0.5634, 0.7308], ["O", 0.1213, 0.4394, 0.0317], ["Zr", 0.9898, 0.0678, 0.5026], ["O", 0.3628, 0.2617, 0.5048], ["O", 0.7149, 0.1817, 0.9445], ["Zr", 0.5409, 0.5502, 0.7899], ["Zr", 0.0923, 0.2593, 0.9867], ["Mg", 0.6785, 0.9558, 0.4823], ["O", 0.4751, 0.0036, 0.1718], ["O", 0.3745, 0.9398, 0.9076], ["Mg", 0.6618, 0.7712, 0.2554], ["O", 0.0753, 0.6822, 0.1695], ["O", 0.2025, 0.4785, 0.292]]}, "run_times": ["r²SCAN and HSE06 on the channel's crystal in our DFT code (4 atoms): 11 s on 16 vCPUs (Intel Xeon).", "melt, quench and vibrations of the glass with PET-MAD, 6 runs (115 atoms): 1,404 to 2,401 s each on 4 vCPUs (AMD EPYC, Intel Xeon).", "r²SCAN relaxation of the glass in our DFT code, 6 runs (115 atoms): 132 to 711 s each on 16 vCPUs (AMD EPYC, Intel Xeon).", "levels of the glass in our DFT code, once with HSE06 and twice with dielectric-dependent PBE0, 6 runs (115 atoms): 248 to 459 s each on 16 vCPUs (AMD EPYC, Intel Xeon).", "melt and quench of the insulator on the channel with PET-MAD, 10 runs (299 atoms): 1,147 to 2,845 s each on 16 vCPUs (AMD EPYC).", "r²SCAN relaxation of the stack in our DFT code, 10 runs (389 atoms): 342 to 2,267 s each on 16 vCPUs (AMD EPYC, Intel Xeon)."]}